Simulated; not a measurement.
{"formula": "Mn2Pd8Sn", "space_group": "C2/m", "property": "orbital make-up of the electronic states", "method": {"name": "r²SCAN, with Löwdin's projections of the states", "program": "our DFT code", "known_error": "In our tests on 61 crystals, our DFT code and VASP agreed within 0.05 eV on a centre and 1 point on a share nine times in ten, but another choice of orbitals often changes a share by 10 to 60% of itself, and typically moves a centre by 0.1 eV, or by 0.3 for an early metal's d and 0.7 for a metal's p."}, "notes": ["Our DFT code projects the states on free atoms' orbitals, made orthogonal by Löwdin's method, and our own script averages over energy, so counts and shares are approximate.", "A shell's centre is the mean energy of the middle 80% of its filled states, over all its element's atoms, and its marks are the means around their 10% and 90% points. Its count includes its share of the bonds, so a formally empty shell has one too.", "Energies are from the Fermi level, and states are counted down to −12 eV, or −17 for Sn 5s and Sn 5p. A shell may have gaps between its marks, so its centre is a mean and needn't be a level. Weight in a distant band can pull a mark far out, and the centre too.", "Densities of states are of both spins, and are converged to about 5%, except beside narrow peaks and in dips. Those at the Fermi level are averaged over about 0.1 eV, so beside a steep edge they take in its tail.", "The rest of the states lies in shells that aren't named, such as most elements' outer s, or in no orbital, as between the atoms. Most metals' empty p shells aren't projected on, so their neighbours' counts and shares take in part of that weight.", "These states are calculated without spin–orbit coupling, which would split Sn 5p.", "The remaining notes are on the crystal's structure and ground state.", "r²SCAN can give a metal moments that are too large, or that the real one lacks, and can choose the wrong order."], "structure": {"cell": {"a": 14.046, "b": 4.032, "c": 6.168, "beta": 105.43}, "sites": [["Mn", "4i", 0.2764, 0, 0.3535], ["Pd", "4i", 0.0967, 0, 0.4616], ["Pd", "4i", 0.1808, 0, 0.9164], ["Pd", "4i", 0.3544, 0, 0.8008], ["Pd", "4i", 0.4564, 0, 0.2714], ["Sn", "2a", 0, 0, 0]], "relaxed_in": "r²SCAN", "starting_structure": "a calculated one from the Alexandria database"}, "values": {"filled_shells": {"Mn 3d": {"electrons_per_atom": 5.4, "centre_eV": -3.23, "lower_mark_eV": -4.8, "upper_mark_eV": -1.3}, "Pd 4d": {"electrons_per_atom": 9.4, "centre_eV": -2.8, "lower_mark_eV": -4.8, "upper_mark_eV": -0.9}, "Sn 5s": {"electrons_per_atom": 1.3, "centre_eV": -8.18, "lower_mark_eV": -9.4, "upper_mark_eV": -2.1}, "Sn 5p": {"electrons_per_atom": 2.5, "centre_eV": -4.13, "lower_mark_eV": -5.9, "upper_mark_eV": -1.0}}, "states_at_the_fermi_level_per_eV_per_atom": 0.34, "mean_states_per_eV_per_atom_in_ranges_from_the_fermi_level": {"−1.5 to 0 eV": 1.14, "−0.3 to 0 eV": 0.37, "0 to 0.3 eV": 0.33, "0 to 1.5 eV": 0.39}, "shares_at_the_fermi_level_percent": {"Pd 4d": 54, "Sn 5p": 11, "Mn 3d": 7, "Sn 5s": 3, "the rest": 25}, "states_at_the_fermi_level_per_eV_per_atom_of_its_element": {"Mn 3d": 0.14, "Pd 4d": 0.25, "Sn 5s": 0.097, "Sn 5p": 0.4}}, "ground_state": {"method": "r²SCAN", "program": "our DFT code", "energy_above_hull_meV_per_atom": 19, "magnetic_order": "antiferromagnetic"}, "notes_on_the_results": {"notes": ["Within 1.5 eV of the Fermi level the density of states, per eV and atom and averaged over about 0.1 eV, is highest (1.94) at the lower end of that range. Within 1.5 eV of the Fermi level it is lowest (0.32) at +0.10 eV."]}, "run_times": {"this_property": ["Our DFT code, r²SCAN single point with density of states (11 atoms, 486 k-points, 3,179-point k-mesh for the density of states, spin-polarised): 5.2 min on 16 vCPUs (AMD EPYC)."]}}